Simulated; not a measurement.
{"formula": "SmPdCd", "space_group": "P-62m", "property": "optical response and colour of a metal", "method": {"name": "r²SCAN", "program": "our DFT code", "known_error": "In our tests on 21 metals, its reflectance near 633 nm missed the measured one by 4 percentage points in the median, but by 19 to 28 in copper, TiN and AuAl₂, and in an earlier test by 38 in VN."}, "notes": ["The spectrum is that of independent particles, without local fields or spin–orbit coupling. The free electrons' damping isn't calculated, but taken as 0.1 eV. The transitions between bands are smeared by 0.1 eV, and their lifetimes, which would smooth peaks and dips, are left out.", "A reflectance is a flat surface's at normal incidence, and the colour is that of its mirror reflection in daylight. They and ε are means over polarisations. The film is free-standing and has that mean ε, and the sunlight is AM1.5G. The sphere is far smaller than the wavelength, and a value for a range is a mean over photon energy. The dip is the lowest clear local minimum from 390 to 750 nm, and its place is only rough.", "The 4f electrons of Sm are held in the core, so every transition from or to them is missing.", "The lowest plasmon is taken as the first energy at which ε₁ rises through zero with an ε₂ under 2, or under 5 if that zero is sharp. The strongest peak of energy loss can lie far higher. Over 8 eV ε₁ often grazes zero, so the plasmon can be many eV wide, and another zero could have counted. Its energy hasn't been tested against measurement.", "The remaining notes are on the crystal's structure and ground state.", "Sm is calculated as trivalent, with its 4f electrons held in the core, so their moment and levels are left out. Its PAW file is pslibrary's, regenerated with an added f projector that was set by agreement with VASP."], "structure": {"cell": {"a": 7.648, "c": 3.953}, "sites": [["Sm", "3f", 0.406, 0, 0], ["Pd", "1a", 0, 0, 0], ["Pd", "2d", "1/3", "2/3", 0.5], ["Cd", "3g", 0.7461, 0, 0.5]], "relaxed_in": "r²SCAN", "starting_structure": "a calculated one from the Materials Project"}, "values": {"unscreened_plasma_energy_of_free_electrons_eV": 3.44, "least_unscreened_plasma_energy_over_polarisations_eV": 2.96, "polarisation_of_plasmon_and_onset": "along c", "lowest_plasmon_eV": 10.78, "interband_onset_eV": null, "reflectance_percent": {"450 nm": 45, "550 nm": 53, "633 nm": 51, "650 nm": 53}, "permittivity_at_633_nm": {"ε1": -2.4, "ε2": 13}, "dip_in_reflectance": {"wavelength_nm": 440, "reflectance_percent": 45}, "interband_ε2": {"0.5 eV": 98, "0.75 eV": 57, "1 eV": 33, "1.25 eV": 22, "1.5 eV": 16, "2 eV": 13, "3 eV": 11, "5 eV": 6.0}, "plasmonic_quality_−ε1/ε2_at_633_nm": 0.18, "colour_CIELAB": {"L*": 77, "a*": -1, "b*": 6, "C*": 6}, "sunlight_absorbed_by_an_opaque_piece_percent": 39, "daylight_through_a_10_nm_film_percent": 32, "width_of_hyperbolic_range_eV": 0.0, "absorption_of_a_small_sphere_in_water_um2_per_um3": {"400 to 700 nm": 21, "700 to 1350 nm": 6.4}, "mean_interband_ε2_from_800_to_2500_nm": 40}, "ground_state": {"method": "r²SCAN", "program": "our DFT code", "energy_above_hull_meV_per_atom": 0, "magnetic_order_without_4f_moments": "none"}, "notes_on_the_results": {"notes": ["The free electrons' plasma energy is 3.44 eV (3.0 across c and 4.2 along c). The plasmon is given for light polarised along c, where the crystal conducts best. That polarisation's ε₁ first rises through zero at 2.51 eV, but with an ε₂ of 11 that is too damped to count as a plasmon. The lowest zero that is sharp, or has little loss, is the plasmon at 10.78 eV.", "For light polarised along c, the ε₂ of the transitions between bands is already over 1 at 0.3 eV, the lowest energy that is looked at, so no onset is given. A clear window, in which it stays under 1 just above the plasmon, is looked for only where the plasmon lies under 5 eV.", "The absorption of a small sphere of it in water has no strong, clear peak between 0.5 and 5 eV, but rises to 79 μm² per μm³ by 5 eV. The sphere's plasmon needs ε₁ near −3.5 and a small ε₂.", "From 2.51 eV to 3.23 eV, ε₁ is negative for one polarisation and positive for another. But to count as hyperbolic it has to be larger in size than ε₂ in both, and no such range is 0.05 eV wide. Within that stretch it comes nearest at 3.12 eV, where ε is −1.4 + 10i across c and 0.98 + 12i along c."]}, "run_times": {"this_property": ["Our DFT code, r²SCAN single point with independent-particle optics (9 atoms, 396 k-points, 87 empty bands): 74 min on 4 vCPUs (AMD EPYC)."]}}